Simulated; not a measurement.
{"reaction": "GaMe2(iPr) → GaHMe2 + propene", "what": "β-Hydride elimination from iPr in isopropyldimethylgallium, in the gas", "ligands": {"Me": "methyl", "iPr": "isopropyl"}, "about": "Each species is calculated as one uncharged molecule in vacuum, in its lowest form found, whatever its form in a real solid, liquid or vapour. Molecules are chosen to fill series, and some have never been made.", "series": ["β-Hydride elimination from iPr in MMe2(iPr), in the gas", "β-Hydride elimination from X in GaMe2X, in the gas", "β-Hydride elimination from iPr in Ga(iPr)Z2, in the gas"], "method": {"program": "The DFT code, in Gaussian basis sets, with all electrons and scalar relativity (X2C).", "structures": "Shapes, conformers and spins were searched with the learned potential OrbMol-v2. The lowest few of each spin were then relaxed in PBE0-D3(BJ), which also gave the harmonic vibrations. That used x2c-TZVPPall on C and H, and the energies' basis on other atoms.", "energies": "Single points on those structures, each with a search for lower electronic states, in x2c-TZVPPall (quadruple zeta from K on) with added diffuse functions, and with no counterpoise correction. Open shells are unrestricted, and so is a singlet where that lowers it. Each species has the spin that is lowest in ωB97M-V, which is the main method. ωB97M(2) is a double hybrid.", "CCSD(T)": "On restricted Hartree–Fock orbitals, in x2c-TZVPPall, plus MP2's change on going to x2c-QZVPPall with added diffuse functions. Hf to Hg instead have cc-pwCVTZ-PP and cc-pwCVQZ-PP, with core potentials. The valence is correlated, with any shells just under it, and the rest is frozen. It isn't extrapolated to a complete basis.", "thermal_terms": "An ideal gas at 1 bar, of rigid rotors with PBE0-D3(BJ)'s unscaled harmonic vibrations. The entropy of modes under about 100 cm⁻¹ is damped by Grimme's formula. Only one conformer counts, so entropies and free energies of floppy molecules are rough. All the methods share these terms, and the spin–orbit shift.", "charges_and_bond_orders": "Intrinsic charges and spin populations come from the DFT code's own form of intrinsic atomic orbitals, and bond orders are Wiberg–Mayer indices in similar orbitals.", "spin_orbit_coupling": "Only degenerate radicals' first-order lowering is counted, from their PBE0 orbitals, or for a free atom from the DFT code's built-in PBE atom."}, "check_against_measurements": "This kind of step is unchecked, as the check had no such case. On 16 measured enthalpies of reductive elimination (of H2, CH4, SiH4 or a halogen, mostly from groups 13 and 14), ωB97M-V is off by a mean of 11 kJ/mol (3.7%), and passes the marks that were set beforehand.", "check_of_the_search": "Of 139 random reactions that were searched again, with 2.5 times the effort and other random starts, 0 of 263 species and 2 of 32 saddles came out over 4 kJ/mol lower. The largest fall in a barrier was 41 kJ/mol (13%). The reaction enthalpies moved by a mean of 0.1 kJ/mol (0.04%). That leaves out 1 whose repeat hadn't ended.", "products_less_reactants": {"enthalpy_at_298_K_kJ_per_mol": {"ωB97M-V": 92.2, "PBE0-D3(BJ)": 103.1, "r²SCAN-D4": 95.0, "ωB97M(2)": 94.9, "CCSD(T)": 94.1}, "agreement": "The 5 values agree on its sign. They span 11 kJ/mol, or 12% of ωB97M-V's.", "its_parts_kJ_per_mol": {"ωB97M-V electronic energy": 108.1, "spin–orbit shift": 0.0, "PBE0-D3(BJ) zero-point energy": -16.7, "heating to 298 K": 0.7}, "PBE0-D3(BJ)_entropy_at_298_K_J_per_mol_K": 158, "ωB97M-V_Gibbs_energy_at_1_bar_kJ_per_mol": {"298 K": 45, "500 K": 12, "700 K": -22}, "D3(BJ)_dispersion's_part_of_PBE0's_value_kJ_per_mol": 11.7}, "barrier": {"path": "One step, in the reactant's spin, in which a hydrogen moves from the ligand's β carbon to the centre, through a four-membered ring. No other mechanism was searched, and one may be faster.", "search": "It's the lowest found in 16 tries with the learned potential OrbMol-v2, refined in PBE0-D3(BJ). Only the potential's own saddle, which lies close by, was followed downhill to both sides.", "check_against_measurements": "A check on 9 measured activation energies (of β-hydride elimination from alkyls of B, Al and Ga, and of the decay of SiH4, Si2H6 and GeH4) missed its marks, as only 5 gave a saddle in PBE0. With ωB97M-V added for such saddles, 9 of the same cases give one, and ωB97M-V is off by a mean of 10 kJ/mol (6.3%), and most on Si2H6, whose saddle lies under its products. Its changes between like molecules are 83% off, and too few are clear for a verdict.", "from_the_separate_reactants_to_the_saddle_without_tunnelling": {"enthalpy_at_298_K_kJ_per_mol": {"ωB97M-V": 147.0, "PBE0-D3(BJ)": 140.0, "r²SCAN-D4": 127.5, "ωB97M(2)": 147.6, "CCSD(T)": 145.1}, "agreement": "The 5 values agree on its sign. They span 20 kJ/mol, or 14% of ωB97M-V's.", "its_parts_kJ_per_mol": {"ωB97M-V electronic energy": 158.7, "spin–orbit shift": 0.0, "PBE0-D3(BJ) zero-point energy": -8.9, "heating to 298 K": -2.7}, "PBE0-D3(BJ)_entropy_at_298_K_J_per_mol_K": -18, "ωB97M-V_Gibbs_energy_at_1_bar_kJ_per_mol": {"298 K": 152, "500 K": 154, "700 K": 156}, "D3(BJ)_dispersion's_part_of_PBE0's_value_kJ_per_mol": -2.0}, "saddle_in_PBE0-D3(BJ)": {"imaginary_wavenumber_cm⁻¹": 793, "breaking": [{"bond": "C–H", "length_Å": 1.659, "order": 0.32}, {"bond": "Ga–C", "length_Å": 2.171, "order": 0.48}], "forming": [{"bond": "Ga–H", "length_Å": 1.681, "order": 0.53}], "moving_hydrogen's_intrinsic_charge_e": -0.08, "centre's_intrinsic_charge_e": 0.71, "atoms_Å": "Ga 0.000 0.000 0.000; C -0.179 0.865 1.749; H -1.212 0.816 2.097; H 0.111 1.915 1.685; H 0.456 0.381 2.491; C -0.362 -1.814 -0.643; H -1.435 -2.008 -0.666; H 0.105 -2.547 0.016; H 0.037 -1.957 -1.647; C 0.546 1.506 -1.611; C -0.845 1.358 -1.469; C -1.669 0.662 -2.518; H 1.041 1.099 -2.485; H 1.461 0.492 -0.670; H 1.051 2.353 -1.162; H -1.349 2.107 -0.867; H -1.089 -0.107 -3.031; H -2.023 1.366 -3.279; H -2.549 0.173 -2.096"}}, "rates": {"method": "Transition-state theory for this one path, with no tunnelling or recrossing. It's capped where the step or its reverse would outrun the collisions of hard spheres 5 Å across. It's the forward rate alone, in the high-pressure limit, so a small molecule at a reactor's pressure can be far slower, and a surface far faster. The rates aren't checked against measurements, and an error of 10 kJ/mol changes one 8-fold at 300 °C. The methods share their entropies, whose error can be tenfold too, and isn't in the spread.", "200 °C": {"log10_of_the_rate_per_s": {"ωB97M-V": -4.0, "PBE0-D3(BJ)": -3.2, "r²SCAN-D4": -1.9, "ωB97M(2)": -4.1, "CCSD(T)": -3.8}, "spread_across_methods_in_powers_of_ten": 2.2, "in_ωB97M-V": {"set_by": "the saddle", "ΔH_kJ_per_mol": 146, "log10_of_the_prefactor_of_exp(−ΔH/RT)_per_s": 12.1}}, "300 °C": {"log10_of_the_rate_per_s": {"ωB97M-V": -1.0, "PBE0-D3(BJ)": -0.4, "r²SCAN-D4": 0.7, "ωB97M(2)": -1.1, "CCSD(T)": -0.9}, "spread_across_methods_in_powers_of_ten": 1.8, "in_ωB97M-V": {"set_by": "the saddle", "ΔH_kJ_per_mol": 146, "log10_of_the_prefactor_of_exp(−ΔH/RT)_per_s": 12.3}}, "400 °C": {"log10_of_the_rate_per_s": {"ωB97M-V": 1.1, "PBE0-D3(BJ)": 1.6, "r²SCAN-D4": 2.6, "ωB97M(2)": 1.0, "CCSD(T)": 1.2}, "spread_across_methods_in_powers_of_ten": 1.6, "in_ωB97M-V": {"set_by": "the saddle", "ΔH_kJ_per_mol": 146, "log10_of_the_prefactor_of_exp(−ΔH/RT)_per_s": 12.4}}}, "species": [{"species": "GaMe2(iPr)", "name": "isopropyldimethylgallium", "formula": "C5H13Ga", "spin": "singlet", "starts_relaxed": {"by the learned potential": 24, "by DFT, until clearly higher": 2}, "in_PBE0-D3(BJ)": {"bonds_to_the_centre": [{"ligand": "Me", "count": 2, "distances_Å": {"Ga–C": 1.965}, "bond_order": 0.88, "relaxed_force_constant_N_per_m": 225, "ligand's_intrinsic_charge_e": -0.31}, {"ligand": "iPr", "count": 1, "distances_Å": {"Ga–C": 1.983}, "bond_order": 0.83, "relaxed_force_constant_N_per_m": 211, "ligand's_intrinsic_charge_e": -0.29}], "angles_degrees": {"C–Ga–C": [119, 122]}, "centre's_charge_e": {"intrinsic": 0.91, "Bader": 1.3}, "dipole_moment_D": 0.16, "highest_filled_level_eV": -6.71, "orbital_gap_eV": 6.07, "zero_point_energy_kJ_per_mol": 429.5, "entropy_at_298_K_J_per_mol_K": 429, "strongest_harmonic_infrared_bands_[cm⁻¹,km/mol]": [[580, 54], [763, 88], [3015, 112], [3074, 73], [3105, 59]], "atoms_Å": "Ga 0.000 0.000 0.000; C 0.927 0.589 1.630; H 0.883 -0.150 2.429; H 0.497 1.525 1.997; H 1.978 0.794 1.407; C -0.766 -1.803 -0.157; H -1.827 -1.747 -0.416; H -0.664 -2.385 0.759; H -0.274 -2.348 -0.968; C 0.971 2.267 -1.578; C -0.175 1.264 -1.518; C -0.370 0.556 -2.854; H 0.815 3.010 -2.369; H 1.924 1.773 -1.793; H 1.094 2.809 -0.637; H -1.097 1.821 -1.295; H 0.515 -0.024 -3.131; H -0.547 1.271 -3.666; H -1.216 -0.135 -2.834"}}, {"species": "GaHMe2", "name": "hydridodimethylgallium", "formula": "C2H7Ga", "spin": "singlet", "starts_relaxed": {"by the learned potential": 16, "by DFT, until clearly higher": 1}, "in_PBE0-D3(BJ)": {"bonds_to_the_centre": [{"ligand": "H", "count": 1, "distances_Å": {"Ga–H": 1.565}, "bond_order": 0.92, "relaxed_force_constant_N_per_m": 216, "ligand's_intrinsic_charge_e": -0.18}, {"ligand": "Me", "count": 2, "distances_Å": {"Ga–C": 1.959}, "bond_order": 0.9, "relaxed_force_constant_N_per_m": 232, "ligand's_intrinsic_charge_e": -0.31}], "angles_degrees": {"C–Ga–C": [121], "C–Ga–H": [119, 121]}, "centre's_charge_e": {"intrinsic": 0.8, "Bader": 1.27}, "dipole_moment_D": 0.6, "highest_filled_level_eV": -7.66, "orbital_gap_eV": 6.71, "zero_point_energy_kJ_per_mol": 203.4, "entropy_at_298_K_J_per_mol_K": 322, "strongest_harmonic_infrared_bands_[cm⁻¹,km/mol]": [[562, 59], [742, 66], [774, 87], [785, 68], [1936, 252]], "atoms_Å": "Ga 0.000 0.000 0.000; H -0.728 -0.701 -1.194; C -0.980 1.199 1.199; H -0.917 0.829 2.226; H -0.518 2.190 1.194; H -2.031 1.305 0.932; C 1.911 -0.339 0.271; H 2.302 0.150 1.163; H 2.475 0.019 -0.595; H 2.100 -1.412 0.346"}}, {"species": "propene", "name": "propene", "formula": "C3H6", "smiles": "C=CC", "spin": "singlet"}], "run_times": ["search over shapes, conformers and spins, with the learned potential OrbMol-v2, 3 runs (9 to 19 atoms): 18 to 114 s each on 4 vCPUs (AMD EPYC, Intel Xeon).", "PBE0-D3(BJ) relaxations and vibrations, in the DFT code (19 atoms): 164 s on 8 vCPUs (AMD EPYC).", "single points in four functionals, with PBE0's charges and bond orders, in the DFT code, 2 runs (19 atoms): 106 to 134 s each on 8 vCPUs (AMD EPYC).", "PBE0-D3(BJ) relaxations and vibrations, in the DFT code, 2 runs (9 to 10 atoms): 12 to 68 s each on 4 vCPUs (AMD EPYC).", "single points in four functionals, with PBE0's charges and bond orders, in the DFT code, 2 runs (9 to 10 atoms): 27 to 46 s each on 4 vCPUs (AMD EPYC).", "CCSD(T) in a triple-zeta basis, and MP2 in a quadruple-zeta one, in the DFT code, 2 runs (19 atoms): 200 to 292 s each on 16 vCPUs (AMD EPYC).", "CCSD(T) in a triple-zeta basis, and MP2 in a quadruple-zeta one, in the DFT code, 2 runs (9 to 10 atoms): 7 to 27 s each on 8 vCPUs (AMD EPYC).", "search for the saddle point, with the learned potential OrbMol-v2 (19 atoms): 222 s on 4 vCPUs (Intel Xeon).", "PBE0-D3(BJ) saddle search and vibrations, in the DFT code (19 atoms): 134 s on 8 vCPUs (AMD EPYC)."]}